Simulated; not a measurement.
{"formula": "AgCuInF6", "space_group": "C2/c", "property": "orbital make-up of the electronic states", "method": {"name": "r²SCAN+U (U = 3 eV on Cu), with Löwdin's projections of the states", "program": "our DFT code", "known_error": "In our tests on eleven compounds of Cr to Ni, VASP's U, which acts on other orbitals than our DFT code's, gave the d states 1 to 9 points more of the valence edge, in one made the lowest empty state another band's, and moved the d states' centre up by up to 0.4 eV and the anion's p down by up to 0.6 in the five where those were compared, while another choice of orbitals often changes a share by 10 to 60% of itself."}, "notes": ["Our DFT code projects the states on free atoms' orbitals, made orthogonal by Löwdin's method, and our own script averages over energy, so counts and shares are approximate.", "A shell's centre is the mean energy of the middle 80% of its filled states, over all its element's atoms, and its marks are the means around their 10% and 90% points. Its count includes its share of the bonds, so a formally empty shell has one too.", "What a shell has below the lowest energy that is counted, as in the 2s bands of N, O and F, is left out, so its count can be short.", "Energies are from the valence-band top, and states are counted down to −12 eV, or −17 for In 5s. A shell may have gaps between its marks, so its centre is a mean and needn't be a level. Weight in a distant band can pull a mark far out, and the centre too.", "The U lowers the filled states of the shell that it acts on and raises the empty ones, so these figures depend on its size.", "The shares of the highest filled and the lowest empty state are means over any states that are degenerate with them. Those within 0.3 eV can differ, since a flatter band nearby can outweigh that state.", "The rest of the states lies in shells that aren't named, such as most elements' outer s, or in no orbital, as between the atoms. Most metals' empty p shells aren't projected on, so their neighbours' counts and shares take in part of that weight.", "These states are calculated without spin–orbit coupling, which would split In 5p.", "The remaining notes are on the crystal's structure and ground state.", "In our tests on five chlorides and bromides, the gap in r²SCAN with a U was up to 1.5 eV too narrow. We have tested no fluoride, whose gap may be several eV too narrow.", "r²SCAN+U can choose the wrong magnetic order, or give one to a crystal that really has none.", "Where Cu is beyond divalent, the gap and the moments can be false: r²SCAN with a U gave both to LaCuO₃, whose films are paramagnetic metals (Wang et al., arXiv:2504.07369, 2025).", "With a U, an order of the d orbitals can distort a crystal far more than it really does."], "caution": "The crystal's structure or ground state is in some doubt; see the notes after the results.", "values": {"filled_shells": {"Ag 4d": {"electrons_per_atom": 9.9, "centre_eV": -0.73, "lower_mark_eV": -1.9, "upper_mark_eV": -0.2}, "Cu 3d": {"electrons_per_atom": 9.1, "centre_eV": -4.24, "lower_mark_eV": -6.5, "upper_mark_eV": -2.2}, "In 5s": {"electrons_per_atom": 0.4, "centre_eV": -6.72, "lower_mark_eV": -7.1, "upper_mark_eV": -4.7}, "In 5p": {"electrons_per_atom": 0.5, "centre_eV": -5.2, "lower_mark_eV": -6.1, "upper_mark_eV": -3.3}, "F 2p": {"electrons_per_atom": 5.6, "centre_eV": -4.34, "lower_mark_eV": -6.1, "upper_mark_eV": -2.9}}, "shares_within_0.3_eV_of_the_valence_band_top_percent": {"Ag 4d": 82, "F 2p": 15, "Cu 3d": 1, "the rest": 1}, "shares_within_0.3_eV_of_the_conduction_band_bottom_percent": {"Cu 3d": 79, "F 2p": 16, "Ag 4d": 1, "In 5p": 1, "the rest": 3}, "shares_of_the_highest_filled_state_percent": {"Ag 4d": 77, "F 2p": 20, "Cu 3d": 2, "the rest": 1}, "shares_of_the_lowest_empty_state_percent": {"Cu 3d": 78, "F 2p": 15, "In 5p": 1, "Ag 4d": 1, "the rest": 4}}, "structure": {"cell": {"a": 5.39, "b": 9.693, "c": 10.038, "beta": 90.73}, "sites": [["Ag", "4a", 0, 0, 0], ["Cu", "4e", 0, 0.3314, 0.25], ["In", "4e", 0, 0.6627, 0.25], ["F", "8f", 0.1371, 0.4992, 0.14], ["F", "8f", 0.1797, 0.1831, 0.1356], ["F", "8f", 0.2, 0.1815, 0.6481]], "relaxed_in": "r²SCAN+U (U = 3 eV on Cu)", "starting_structure": "a calculated one from the Alexandria database"}, "ground_state": {"method": "r²SCAN+U", "program": "our DFT code", "energy_above_hull_meV_per_atom": 47, "magnetic_order": "antiferromagnetic", "kind_of_order_is_decided_in_this_method": false}, "notes_on_the_results": {"notes": ["The remaining notes are on the crystal's structure and ground state.", "The crystal's relaxation began in space group P-31c with 18 atoms in the primitive cell, and didn't keep that symmetry.", "The magnetic order is undecided, since the lowest states are too close to rank with confidence.", "The gap depends on the order: in r²SCAN+U and on the same k-points, another state, with a net moment of 1.0 μB per formula unit, has a gap that is 0.09 eV narrower.", "The electrons with a U may settle in several states, and this is the lowest that a search found in this cell."]}, "run_times": {"this_property": ["Our DFT code, r²SCAN+U single point with density of states (18 atoms, 108 k-points, 864-point k-mesh for the density of states, spin-polarised): 3.0 min on 16 vCPUs (AMD EPYC)."]}}